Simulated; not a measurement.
{"film": "amorphous In–Ga–Zn oxide (In:Ga:Zn = 5:1:3)", "defect": "an added O₂ molecule", "series": "O₂ molecules in amorphous In–Ga–Zn oxide (In:Ga:Zn = 5:1:3), from site to site", "method": "Plane-wave PAW DFT in our DFT code, at the one k-point (¼, ¼, ¼) and at the film's own fixed lattice. r²SCAN found the structures, with the middle of a smooth cutoff at 330 eV in the searches and then at 540 eV. HSE06, DD-PBE0 and HISS are single points at those structures, at 510 eV. DD-PBE0 has 1/ε∞ = 0.255 of exact exchange, by the film's calculated ε∞, and HISS is a double range-separated hybrid. An even number of electrons was relaxed without spin, and then tested for a lower magnetic state in r²SCAN, but not in the hybrids. \"HSE06, relaxed\" is no single point, but has each structure converged again in HSE06. At each charge DFT relaxed starting structures about the site. Where a first round of those gave a form of the wanted sort, with an even number of electrons, a learned potential proposed more. The lowest form of that sort was taken, which needn't be the lowest in the cell. Where hops were searched, it then settled, step by step, into any lower minimum that it reaches with its charge kept, either over less than 0.2 eV or, if that minimum is no hop away, by a way no higher than its lowest hop. The film wasn't annealed about it. The two added O stay bonded: as a molecule at 0, a superoxide at −1 and a peroxide at −2. Unlike other even forms, the molecule was relaxed with spin, as a triplet, and has to keep at least 1.4 of its spin of 2 on its own atoms. Two separate added O may lie lower, and so may the charge −4, as two oxide ions. The first starts lay within about 3.5 Å of the chosen O, and were followed wherever they relaxed to. No dispersion correction was added, which would lower a molecule's energy in the film. Its turning and rattling are treated as harmonic vibrations, which is crude in a wide void. A formation energy has the Fermi level at the same method's conduction edge, counts O from ½O₂ at rest, and has Kumagai and Oba's correction for a charge's images. A level (q/q′) is the Fermi level at which those charges' lowest forms tie. Unless they say otherwise, levels are counted from the same method's conduction edge in the perfect cell, with its atoms at rest, so a positive one is in the band. The valence edge is that cell's highest filled level, and a level under it means that the holes would rather be in the band. Two charges' forms may lie at different places, and what is calculated from both then includes the energy of that move. The edges are from a 2×2×2 mesh through Γ. Electrons that spread over more than a quarter of the atoms are the band's, and give no value. Atoms' charges and spins, lengths and harmonic wavenumbers are r²SCAN's, the last with all but the defect's own atoms held. A free energy adds the ideal gases, those atoms' modes and an O₂'s spin states, less the chosen O's three modes for each O of the film that those atoms include or replace, and no other change in the film's vibrations or edges. To see whether the glass itself had relaxed, each of r²SCAN's forms was undone and relaxed, which can miss a gain. A form one hop away wasn't, and may include one. It's the end of a hop that was recorded, and others may end lower. In, Ga and Zn count as bonded to O, F or N within 2.65, 2.35 and 2.5 Å, and to Cl within 0.35 more. Two anions are bonded within 2.1 Å, or 2.3 with Cl. A metal's count of O leaves out an added O₂. Its bond to O is broken or made if it passes that length by 0.15 Å on both sides. Coordinates are in Å from the middle of the defect's anions, or from the O that has most of a lone hole, as are a form's distances to the chosen site and to other forms. The film's change leaves out any atom that is added or taken out, with its bonds.", "film's_making": "The film is modelled by 6 cubic, periodic and stoichiometric cells of 168 atoms, with no surface and no hydrogen of their own. A learned potential cooled each from a melt, at 10 K/ps from 1,900 to 700 K, at no pressure. 2 more of this film's cells were dropped for beginning to crystallise. r²SCAN relaxed the cells to zero pressure, though a cube keeps a shear stress of about 1 GPa, and aged them: it put a vacancy (neutral, and +2) or a proton at each O, or a hydride beside each metal atom, relaxed, undid that and relaxed again, and kept any form that was over 0.04 eV lower with no O–O or metal–metal bond. A wider search can still find lower ones. A sputtered or ALD film isn't made so, and its structure may differ.", "known_errors": "At 30 sites of ten such defects in three compositions, r²SCAN's search was repeated with up to twice the starts and other random shakes. Of their 55 forms, 51 kept their energy within 0.05 eV. The other four differed by 0.3 to 0.5 eV (20 to 35% of r²SCAN's mean gap), two each way, so a search can miss a lower form. In cells four times as large, relaxed again in r²SCAN at the lower cutoff and with no new search, 55 formation energies moved by 0.13 eV, and 39 levels by 0.12 (root mean squares; both about 9% of that gap). Those of charged added O, of two holes and of two trapped electrons moved by up to 0.5. At the same structures, 16 r²SCAN levels differed in VASP by 0.04 eV, and 47 formation energies by 0.08 (root mean squares; 3 and 6% of that gap). From each method's conduction edge, 27 two-electron levels of added O, and of N, F or Cl in an O's place, lay on average 0.60 eV higher in r²SCAN than in the RPA with G₀W₀'s edge, and 0.42 higher in HSE06 (20 and 14% of G₀W₀'s gap). DD-PBE0's and HISS's differed from the RPA's by 2 and 4% of it (root mean squares).", "lab_check": "No energy or level of this defect in an amorphous film was compared with a measurement, so those and their trends with composition are unchecked. We found no sound measured energy of a peroxide of In, Ga or Zn. In crystals, the enthalpies of making Li₂O₂, SrO₂ and BaO₂ from their metals' oxides and O₂ were compared with measured ones, at 298 K and with r²SCAN's harmonic modes. HSE06's were too high by 0.29 eV for each added O (a root mean square; 49% of their size), which misses our bar of 0.2 eV, DD-PBE0's by 49%, HISS's by 41% and r²SCAN's by 27%. HSE06's changes between metals were off by 17% of the measured changes, within our bar of 50%. HSE06's gap of amorphous InGaZnO₄ is 21% under measured ones, and DD-PBE0's and HISS's are 8 to 9% over.", "cell": {"atoms": "In40 Ga8 Zn24 O96", "side_Å": 12.97, "film's_density_g/cm³": 6.31}, "site": "cell 5, site 77, an O that was chosen beside its cell's widest void", "cell's_gap_eV": {"r²SCAN": 0.99, "HSE06": 2.06, "DD-PBE0": 2.79, "HISS": 2.96, "HSE06, relaxed": 2.12}, "calculated_static_permittivity_in_the_correction": 14.3, "charges": [{"charge": "0", "starting_structures": "26, of which 5 shared their charge with a band, or had another spin on the molecule", "it_is": "a triplet O₂ molecule", "bonds": ["O–O at 1.212 Å"], "its_anions": [{"atom": "O", "its_metals_(and_how_many_O_each_has)": "none", "Bader_charge_e": 0.0, "spin": 0.97}, {"atom": "O", "its_metals_(and_how_many_O_each_has)": "none", "Bader_charge_e": -0.14, "spin": 0.85}], "from_the_chosen_site_Å": 2.59, "film's_change": {"furthest_move": "O by 0.15 Å"}, "atoms_within_3.5_Å_xyz": "O 0.37 -0.48 0.04; O -0.37 0.48 -0.04; O 2.42 0.83 -0.99; Zn -1.67 -0.93 2.00; O -0.09 0.08 2.81; Zn -2.31 -0.38 -1.59; O -2.67 -1.17 0.18; O -1.03 -2.00 -1.88; Ga 1.80 2.46 -0.31; O 2.40 -0.69 1.85; O 1.32 2.48 1.51; Zn -1.45 2.83 -0.72; O -0.77 -2.77 1.57; O 0.38 2.96 -1.36; In -1.00 1.88 2.54; O 2.13 -2.57 -0.31; O -2.40 1.53 -1.88; In 3.39 -0.72 0.08", "its_own_atoms'_wavenumbers_cm⁻¹": [1521, 195, 157, 139, 133, 82], "formation_energy_eV": {"r²SCAN": 0.33, "HSE06": 0.77, "DD-PBE0": 0.76, "HISS": 0.68, "HSE06, relaxed": 0.75}, "to_add_for_a_free_energy_eV": {"against": "0.2 bar of O₂", "100 °C": 0.61, "250 °C": 0.84}}, {"charge": "−1", "starting_structures": "14", "it_is": "a superoxide ion", "bonds": ["O–O at 1.327 Å"], "its_anions": [{"atom": "O", "its_metals_(and_how_many_O_each_has)": "Zn at 2.10 Å (4 O), In at 2.28 Å (4 O)", "Bader_charge_e": -0.48, "spin": 0.36}, {"atom": "O", "its_metals_(and_how_many_O_each_has)": "Zn at 2.21 Å (5 O), Zn at 2.26 Å (4 O)", "Bader_charge_e": -0.35, "spin": 0.49}], "from_the_chosen_site_Å": 3.07, "film's_change": {"furthest_move": "O by 0.31 Å"}, "atoms_within_3.5_Å_xyz": "O 0.02 0.64 0.17; O -0.02 -0.64 -0.17; Zn -0.99 -1.47 1.63; Zn -0.85 2.23 -0.89; Zn -1.61 -0.92 -1.76; In -0.51 1.33 2.28; O 0.54 -0.39 2.70; O -2.25 -1.84 -0.09; O -1.86 0.97 -2.11; Ga 2.33 1.91 -0.56; O -2.27 0.18 2.11; O 0.94 2.50 -1.60; O 2.88 0.25 -1.20; O 2.08 2.04 1.29; O -0.63 3.01 1.00; O -0.50 -2.62 -2.12", "its_own_atoms'_wavenumbers_cm⁻¹": [1161, 435, 275, 238, 215, 188], "highest_filled_Kohn–Sham_level,_where_it's_over_the_valence_edge_and_lies_at_the_defect,_from_the_conduction_edge_eV": {"r²SCAN": -0.31, "HSE06": -1.52, "DD-PBE0": -2.27, "HISS": -2.53, "HSE06, relaxed": -1.38}, "formation_energy_eV": {"r²SCAN": 0.39, "HSE06": 0.67, "DD-PBE0": 0.33, "HISS": 0.11, "HSE06, relaxed": 0.6}, "of_which_the_images'_correction_in_r²SCAN_eV": 0.08, "to_add_for_a_free_energy_eV": {"against": "0.2 bar of O₂", "100 °C": 0.71}}, {"charge": "−2", "starting_structures": "40", "it_is": "a peroxide ion", "bonds": ["O–O at 1.452 Å"], "its_anions": [{"atom": "O", "its_metals_(and_how_many_O_each_has)": "In at 2.10 Å (5 O), In at 2.21 Å (5 O)", "Bader_charge_e": -0.73}, {"atom": "O", "its_metals_(and_how_many_O_each_has)": "In at 2.19 Å (5 O), In at 2.24 Å (6 O), In at 2.44 Å (6 O)", "Bader_charge_e": -0.7}], "from_the_chosen_site_Å": 2.34, "film's_change": {"furthest_move": "O by 1.19 Å", "move_over_0.5_Å": "3 O and 1 In", "bonds_broken": "3 In–O", "bonds_made": "2 In–O"}, "its_own_atoms'_wavenumbers_cm⁻¹": [936, 537, 457, 343, 275, 177], "highest_filled_Kohn–Sham_level,_where_it's_over_the_valence_edge_and_lies_at_the_defect,_from_the_conduction_edge_eV": {"r²SCAN": -0.55, "HSE06": -1.62, "DD-PBE0": -2.37, "HSE06, relaxed": -1.58}, "formation_energy_eV": {"r²SCAN": 0.83, "HSE06": 0.96, "DD-PBE0": 0.29, "HISS": -0.05, "HSE06, relaxed": 0.85}, "of_which_the_images'_correction_in_r²SCAN_eV": 0.37, "to_add_for_a_free_energy_eV": {"against": "0.2 bar of O₂", "100 °C": 0.77}}], "between_the_charges'_forms_in_r²SCAN_Å": {"0 and −1": 0.8, "0 and −2": 4.9, "−1 and −2": 5.4}, "levels_from_the_conduction_edge_eV": {"(0/−2)": {"r²SCAN": 0.25, "HSE06": 0.09, "DD-PBE0": -0.23, "HISS": -0.37, "HSE06, relaxed": 0.05}, "(0/−1)": {"r²SCAN": 0.06, "HSE06": -0.11, "DD-PBE0": -0.43, "HISS": -0.57, "HSE06, relaxed": -0.15}, "(−1/−2)": {"r²SCAN": 0.43, "HSE06": 0.29, "DD-PBE0": -0.03, "HISS": -0.16, "HSE06, relaxed": 0.25}}, "correlation_energy_U,_the_second_electron's_level_less_the_first's_eV": {"r²SCAN": 0.38, "HSE06": 0.4, "DD-PBE0": 0.4, "HISS": 0.4, "HSE06, relaxed": 0.41}, "stablest_of_these_charges_at_the_conduction_edge,_before_any_hop": {"r²SCAN": "0", "HSE06": "−1", "DD-PBE0": "−2", "HISS": "−2", "HSE06, relaxed": "−1"}, "those_methods_agree_on_it": false, "note_on_the_runs": "A run of rough relaxations has up to four, with the time of all and the steps of the longest.", "run_times": ["rough r²SCAN relaxations of a search, in our DFT code, 8 runs (168 to 170 atoms): 63 to 1,472 s each on 8 vCPUs (AMD EPYC, AMD EPYC 9755).", "rough r²SCAN relaxations of a search, in our DFT code, 28 runs (168 to 170 atoms): 83 to 1,130 s each on 4 vCPUs (AMD EPYC, Intel Xeon).", "relaxations with a learned potential, and not DFT, 2 runs (170 atoms): 7 to 8 s each on one shared H100.", "r²SCAN relaxation and single point, in our DFT code (170 atoms): 393 s on 16 vCPUs (AMD EPYC).", "single points in HSE06, DD-PBE0, HISS, with the search for lower states, in our DFT code, 3 runs (170 atoms): 39 to 137 s each on one H100.", "HSE06 relaxation and single point, in our DFT code, 3 runs (170 atoms): 28 to 92 s each on one H100.", "r²SCAN force constants by finite differences, in our DFT code, 4 runs (168 to 170 atoms): 377 to 1,655 s each on 8 vCPUs (AMD EPYC, AMD EPYC 9755).", "r²SCAN relaxation and single point, in our DFT code, 3 runs (168 to 170 atoms): 267 to 854 s each on 8 vCPUs (AMD EPYC, AMD EPYC 9755).", "the molecule O₂ in each method, in our DFT code (2 atoms): 43 s on one H200.", "single points in HSE06, DD-PBE0, HISS, with the search for lower states, in our DFT code (168 atoms): 54 s on one H200.", "HSE06 relaxation and single point, in our DFT code (168 atoms): 24 s on one H200.", "single points in r²SCAN, HSE06, DD-PBE0, HISS, with the search for lower states, in our DFT code (168 atoms): 136 s on one H200.", "single points in HSE06, with the search for lower states, in our DFT code (168 atoms): 36 s on one H200."]}